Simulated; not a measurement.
{"formula": "La2Ni2In", "space_group": "Pbam", "property": "dilute substitutional solute", "of": {"solute": "Hf"}, "method": {"name": "r²SCAN supercell, relaxed in a fixed cell and corrected for its strain", "program": "dft", "known_error": "In pure non-magnetic metals, plain r²SCAN missed 22 measured heats of solution by 0.13 eV on average and up to 0.5, 32 changes of volume by 0.6 Å³ and up to 3.8, with transition metals' the worst, and 18 bindings with a vacancy by 0.07 eV and up to 0.2, and all three heats at saturation were 0.3 to 0.7 eV too high; no compound was checked."}, "notes": ["One atom of Hf took the place of one of La or In or Ni in a supercell of 80 atoms that repeats every 10.9 Å, and the atoms were relaxed in the fixed cell. Each of five unlike sites was calculated.", "An element's sites are numbered in the order in which the structure lists them."], "values": {"replaces": "La", "site": ["La", "4g", 0.1099, 0.2162, 0], "heat_of_solution_from_its_element_eV": -0.04, "chemical_potential_of_the_replaced_atom_for_that_heat_from_its_element_eV": -0.37, "heat_of_solution_at_saturation_eV": 1.11, "change_of_volume_Å3_per_solute_atom": -15.0}, "structure": {"cell": {"a": 7.619, "b": 15.439, "c": 3.889}, "sites": [["La", "4g", 0.1099, 0.2162, 0], ["La", "4g", 0.2445, 0.9641, 0], ["Ni", "4h", 0.0551, 0.0744, 0.5], ["Ni", "4h", 0.1912, 0.8185, 0.5], ["In", "4h", 0.0737, 0.6284, 0.5]], "relaxed_in": "r²SCAN", "starting_structure": "a calculated one from the Materials Project"}, "ground_state": {"method": "r²SCAN", "program": "dft", "energy_above_hull_meV_per_atom": 0, "magnetic_order": "none"}, "notes_on_the_results": {"notes": ["Its heat of solution on La1 is −0.04 eV, counted from hcp Hf (space group P6_3/mmc), so dissolving it gives off heat. That is for the growth of the host that favours the solute most, with a chemical potential, counted from the element at 0 K, of −0.37 eV for La, in equilibrium with solid La₇Ni₁₆ from the Materials Project and solid LaNiIn from OQMD. The heat would be 0.19 eV on La2, 0.77 eV on In, 1.51 eV on Ni1 and 1.63 eV on Ni2, in the growth that favours each. So those differences needn't be site preferences. The Hf prefers the site of La1 to that of In by 0.97 eV where the host is grown poorest in La, the site of La1 to that of In by 0.66 eV where it is poorest in In, and the site of La1 to that of In by 0.61 eV where it is poorest in Ni. At saturation the heat on La1 is 1.11 eV, with chemical potentials, counted from the elements at 0 K, of −0.97 eV for Hf and −0.20 eV for La, in equilibrium with solid La₁₁Ni₄In₉ from the Materials Project, solid HfNi₃ from the Materials Project and solid La₁₂Ni₆In (structure by analogy). That heat depends on how stable solid La₁₂Ni₆In really is, for which only a predicted structure was used. The higher the heat at saturation, the less dissolves.", "With the Hf on La1, relaxing moves the nearest atoms: 6 Ni by 0.21 to 0.32 Å inwards; 4 In by 0.17 Å inwards. The Hf ends 0.04 Å off the site, and as nearest neighbours has 6 Ni at 2.72 Å and 4 In at 3.22 Å. By the cell's stress and the host's bulk modulus, each atom of Hf would shrink the crystal by 15.0 Å³, or 66% of a mean atom's volume. For the fixed cell's strain, 0.02 eV has been taken off its energy there. For a large misfit, larger cells changed the heats by up to 0.2 eV in our three tests, and may change them by more. This state has no moments, and no run started with one on the solute.", "On La2 the Hf would change the volume by −14.4 Å³, and has 6 Ni at 2.69 to 2.77 Å and 4 In at 3.29 Å. On In it would change the volume by +2.1 Å³, and has 3 Ni at 2.57 to 2.77 Å and 8 La at 3.39 to 3.60 Å. On Ni1 it would change the volume by +17.0 Å³, and has 2 Ni at 2.43 Å. On Ni2 it would change the volume by +15.6 Å³, and has 1 Ni at 2.42 Å, 2 In at 3.02 Å and 6 La at 3.15 to 3.21 Å.", "No site between the atoms was calculated. Each cell was relaxed again after the Hf had been pushed 0.3 Å off its place, so that no symmetry could hold it. That gained no more than 0.02 eV. A lower form may still have been missed. Zero-point motion and the entropy of vibrations are left out."]}, "run_times": {"this_property": ["Choice of a supercell: 2 s on 16 vCPUs (AMD EPYC).", "r²SCAN single point, 15 runs: from 48 s (20 atoms, 432 k-points) to 9.4 min (80 atoms, 108 k-points) on 16 vCPUs, summing to 73 min.", "r²SCAN relaxation in a fixed cell, 15 runs (80 atoms, 8 k-points): from 72 s (5 steps) to 4.3 min (6 steps) on 16 vCPUs, summing to 35 min.", "Together these used 29 vCPU-hours.", "Its runs, timed or not, include those on the perfect crystal, but not any shared ones behind its elements' energies and its competing phases."]}}